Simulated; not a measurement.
{"formula": "Pd8SnGe2", "space_group": "C2/m", "property": "orbital make-up of the electronic states", "method": {"name": "r²SCAN, with Löwdin's projections of the states", "program": "our DFT code", "known_error": "In our tests on 61 crystals, our DFT code and VASP agreed within 0.05 eV on a centre and 1 point on a share nine times in ten, but another choice of orbitals often changes a share by 10 to 60% of itself, and typically moves a centre by 0.1 eV, or by 0.3 for an early metal's d and 0.7 for a metal's p."}, "notes": ["Our DFT code projects the states on free atoms' orbitals, made orthogonal by Löwdin's method, and our own script averages over energy, so counts and shares are approximate.", "A shell's centre is the mean energy of the middle 80% of its filled states, over all its element's atoms, and its marks are the means around their 10% and 90% points. Its count includes its share of the bonds, so a formally empty shell has one too.", "Energies are from the Fermi level, and states are counted down to −12 eV, or −17 for Sn 5s, Sn 5p, Ge 4s and Ge 4p. A shell may have gaps between its marks, so its centre is a mean and needn't be a level. Weight in a distant band can pull a mark far out, and the centre too.", "Densities of states are of both spins, and are converged to about 5%, except beside narrow peaks and in dips. Those at the Fermi level are averaged over about 0.1 eV, so beside a steep edge they take in its tail.", "The rest of the states lies in shells that aren't named, such as most elements' outer s, or in no orbital, as between the atoms. Most metals' empty p shells aren't projected on, so their neighbours' counts and shares take in part of that weight.", "These states are calculated without spin–orbit coupling, which would split Sn 5p."], "values": {"filled_shells": {"Pd 4d": {"electrons_per_atom": 9.3, "centre_eV": -2.97, "lower_mark_eV": -5.0, "upper_mark_eV": -1.3}, "Sn 5s": {"electrons_per_atom": 1.4, "centre_eV": -8.09, "lower_mark_eV": -9.0, "upper_mark_eV": -2.2}, "Sn 5p": {"electrons_per_atom": 2.6, "centre_eV": -3.71, "lower_mark_eV": -5.7, "upper_mark_eV": -0.7}, "Ge 4s": {"electrons_per_atom": 1.4, "centre_eV": -9.44, "lower_mark_eV": -10.7, "upper_mark_eV": -2.4}, "Ge 4p": {"electrons_per_atom": 2.6, "centre_eV": -4.38, "lower_mark_eV": -6.0, "upper_mark_eV": -0.9}}, "states_at_the_fermi_level_per_eV_per_atom": 0.37, "mean_states_per_eV_per_atom_in_ranges_from_the_fermi_level": {"−1.5 to 0 eV": 0.8, "−0.3 to 0 eV": 0.42, "0 to 0.3 eV": 0.35, "0 to 1.5 eV": 0.29}, "shares_at_the_fermi_level_percent": {"Pd 4d": 52, "Ge 4p": 19, "Sn 5p": 10, "Ge 4s": 4, "Sn 5s": 2, "the rest": 14}, "states_at_the_fermi_level_per_eV_per_atom_of_its_element": {"Pd 4d": 0.26, "Sn 5s": 0.065, "Sn 5p": 0.41, "Ge 4s": 0.086, "Ge 4p": 0.39}}, "structure": {"cell": {"a": 14.549, "b": 4.029, "c": 6.294, "beta": 111.43}, "sites": [["Pd", "4i", 0.0958, 0, 0.4715], ["Pd", "4i", 0.1758, 0, 0.9478], ["Pd", "4i", 0.3141, 0, 0.7158], ["Pd", "4i", 0.4672, 0, 0.2466], ["Sn", "2a", 0, 0, 0], ["Ge", "4i", 0.3106, 0, 0.319]], "relaxed_in": "r²SCAN", "starting_structure": "a calculated one from the Alexandria database"}, "ground_state": {"method": "r²SCAN", "program": "our DFT code", "energy_above_hull_meV_per_atom": 34, "magnetic_order": "none"}, "notes_on_the_results": {"notes": ["Within 1.5 eV of the Fermi level the density of states, per eV and atom and averaged over about 0.1 eV, is highest (1.57) at −1.35 eV. Within 1.5 eV of the Fermi level it is lowest (0.24) at +1.20 eV."]}, "run_times": {"this_property": ["Our DFT code, r²SCAN single point with density of states (11 atoms, 486 k-points, 3,179-point k-mesh for the density of states): 2.0 min on 16 vCPUs (Intel Xeon)."]}}